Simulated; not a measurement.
{"title": "Selective deposition: MoOCl₄ [tetrachlorooxomolybdenum] on a layer of the inhibitor aniline on bare Mo(110)", "layer": {"each_molecule_binds_by": "aniline → C₆H₆N* + ½ H₂", "molecules_in_the_full_cell": 4, "molecules_per_nm2": 2.6, "note": "The layer is taken as given here, whether or not it would form and last at a process's temperature."}, "notation": "A star marks what is bound to the surface, and an inhibitor's group is written as its formula in square brackets.", "series": [{"series": "Selective deposition: MoOCl₄ [tetrachlorooxomolybdenum] on a layer of aniline on each surface", "what_changes": "the surface"}, {"series": "Selective deposition: each precursor on a layer of aniline on bare Mo(110)", "what_changes": "the precursor"}, {"series": "Selective deposition: MoOCl₄ [tetrachlorooxomolybdenum] on a layer of each inhibitor on bare Mo(110)", "what_changes": "the inhibitor"}], "method": {"slab": "The slab was cut from the bulk crystal, with 4 atomic layers. The lowest 2 are held at the bulk's places. Its pattern was then repeated in a wider cell. Learned potentials proposed the layer's packing. For this record DFT relaxed all but the 44 held atoms of the slab's 140 (Mo₈₈C₂₄H₂₄N₄), in a periodic cell of 12.96 by 13.34 Å at 117° (1.54 nm²) that is 27.5 Å high. Those atoms and that height are the full layer's.", "dft": "Plane-wave PAW DFT, with a cutoff of 540 eV (around which the plane waves fade out), a 2×2 mesh of k-points shifted from Γ by 0.5 and 0.5 of a step, Gaussian smearing of 0.2 eV and a dipole correction. Each gas is one molecule in a box, at the same cutoff. Structures were converged on r²SCAN+rVV10's own forces, to 0.05 eV/Å, or at worst 0.1, unless a doubt says otherwise, by our optimiser, in which a learned potential only chooses the next point. Each energy is then a single point with a search for lower electronic states, magnetic ones included. The values in optB88-vdW and rev-vdW-DF2 are such single points on r²SCAN+rVV10's structures, and not those methods' own minima or saddles.", "search": "The structures were proposed by the potential PET-MAD (PET-MAD-S 1.6, learned from r²SCAN without spin), with D3(BJ) added. For binding, the whole precursor was dropped on the layer from up to 32 starts, and the lowest were briefly annealed with the layer. A reaction's own start counts as bound too, unless the potential's way in to it has a hump that would hinder it. A lower start behind such a hump is noted, or listed as a reaction if it binds by over 1.8 eV. Each search's energies count from the lowest, in DFT, of a few forms of the layer alone, among them any lower one that it had itself made. These reactions were searched, unless a note says otherwise: the sort that is fastest on the clean face and up to two others, at the roomiest places that the layer leaves, and the likeliest of a few sorts of attack on the inhibitor. For each, the precursor was lowered into the layer from up to 32 starts, held with its bonds half made, and annealed. The lowest structures were climbed to saddles, or scanned along those bonds. Where the top was low, the precursor was also drawn back out by stages, to look for a higher point on its way in. DFT then converged the best path's top and its products, but didn't follow the path between them. A saddle has a negative curvature in DFT along the reacting bonds, and may have soft unstable motions besides. Where none was reached, the top is a structure that springs held, without the springs' energy, which can lie above or below the true saddle. Where the way in has a top too, the values are for the one whose free energy at 500 K is estimated to be higher, and each rate takes whichever is higher by its own method and temperature. A second learned potential also annealed some of the best structures, and its structure is used where DFT found that clearly lower. A lower pose or path, or another reaction altogether, may exist.", "states": "All of these are r²SCAN+rVV10's, unless a key names another method. An atom's number is its place in the cell, and a bonded neighbour is any atom within about 1.3 times the sum of the covalent radii, which at a saddle can be a mere contact. Energies count from the surface before the step, with any arriving gas far away. Atoms' moments are Hirshfeld's. The dipole is the whole cell's, and is positive where its positive end is on top. The room above a site is the mean distance to the inhibitors' nearest heavy atom from points 1.5, 3 and 4.5 Å above it, each counted up to 6 Å. Positions are those of the precursor and the atoms that hold it, with the vacuum along +z.", "rates": "Rates are by transition-state theory, from each named method's energies on r²SCAN+rVV10's structures, with a value for each temperature. The spread is the range of the methods' logarithms. rev-vdW-DF2 and optB88-vdW are close kin, so their agreement shows little. Gases are ideal, with their translation, rigid rotation, symmetry number and spin. Vibrations from the clean face are r²SCAN+rVV10's harmonic ones for the same sort of state without the inhibitor, so they leave out any entropy that crowding takes. Estimated vibrations come from a rule of ours, which turns a gas's rigid motions into soft vibrations and is fitted to calculated ones, so their prefactors are only typical ones. On 919 calculated states, most of them outside that fit, it misses the free energy's thermal part by 12% on average (about 13-fold in a rate at 280 °C), and by far more with bulky ligands, so it's shifted to match a like calculated state where there is one. Every site is taken to cover 0.2 nm², to match the calculated one, to ignore its neighbours and to trap each molecule that strikes it while it's empty. Desorption follows from that by detailed balance. “At once” marks a constant over kT/h, about 10¹³ s⁻¹, where this theory fails and no spread is given. A reaction's rate is how fast an unreacted site is converted for good, if that were its only reaction. A product can fall back until its by-product leaves, or until a further step uses it up, which is assumed to take a second. Only the time that a site spends unreacted is counted, so a rate can exceed that step's. A reaction with no barrier, whose product lies below the bound molecule, is taken straight from the gas, with no wait as that molecule, so its rate is an upper limit. The rate includes the wait for a molecule, so it can't exceed the collisions, and methods that all reach that limit may still differ on the barrier. Tunnelling, other conformers and a weakly bound molecule's free gliding are left out, so the spread isn't the whole error. These are single steps on an ideal face, and not rates of growth."}, "known_errors": ["This method's transition states missed our check against measurements: r²SCAN+rVV10 put 18 of 19, mostly of small molecules on silicon and metals, lower against the gas than experiments do, and was off by 0.38 eV on average (76% of their mean size, or 3.7 decades in a rate at 250 °C), and rev-vdW-DF2 by 0.30 eV (59%). A second check judged r²SCAN+rVV10's mean errors by pass marks that we fixed beforehand. Its measurements are mostly of small molecules, and its desorptions mostly of weakly bound ones, near 200 K. The 55 free-energy barriers to desorption from metals were 22% off, mostly too high, which passes, but is no better than guessing one value for all (rev-vdW-DF2 was 30% off, mostly too low, and misses). Without Au and Ag r²SCAN+rVV10's error is 32%, which would miss. The 31 on bare oxides and graphite were 18% off, which passes (rev-vdW-DF2 was 29% off, and misses). The 20 prefactors of desorption were 1.5 decades off, mostly too high, which only just passes, but is no better than guessing one value for all. The 16 free-energy barriers to a first reaction on metals were 26% off, mostly too low, which misses (rev-vdW-DF2 was 26% off, mostly too low, and misses). The 14 free-energy barriers to a layer's decomposition on metals were 51% off, mostly too high, which misses, and is no better than guessing one value for all (rev-vdW-DF2 was 50% off, and misses). The worst was four times too high, in a perfect layer that left its fragments no free site, and 3 more layers gave no value. The 10 chances that a precursor reacts at a collision were 4.2 decades off, too high in 8, which misses, and is no better than guessing one value for all (rev-vdW-DF2 was 4.0 decades off, too high in 8, and misses). About half of those references are our estimates from the dose that saturates a face, whereas the calculation is for its best site. The 12 chances that H₂ or CH₄ reacts at a collision with a metal were 1.6 decades off, too high in 12, which passes (rev-vdW-DF2 was 1.0 decades off, too high in 10, and passes). The 43 full layers' densities were 27% off, which misses. On metals the outcome was right for 42 of 43 molecules that react on heating, and 18 of 27 that leave whole, which misses. Another 5 of its slowest cases hadn't ended. No rate was checked for a precursor of Mo, Ru or Hf, on a native oxide, or for any precursor on a layer.", "The layer is one packing in a small periodic cell, on an ideal slab, and a missing molecule repeats in every cell. A real layer has a range of gaps, and boundaries and dirt, and can spread aside to make room. A co-reactant can also change it, as by hydrolysing a silane's remaining ligands. So these numbers don't say whether a real film grows. No barrier in a layer has been checked against a measurement.", "Forty cases on layers were searched again, from another seed and with twice the effort. In r²SCAN+rVV10, 76 bound states moved by 0.06 eV on average (5% of the binding), and three were lower by 0.2 to 0.9 eV. 126 reactions' tops moved by 0.15 eV (13% of their mean distance from the gas's level): 12 were lower by 0.2 to 1.3 eV, and 14 higher by 0.2 to 1.0. So the fastest rate at 250 °C moved over a hundredfold on 17 of 75 faces. Both searches share their potentials and their rules for sites, and can miss the same path.", "Outside the rates, energies are electronic ones, extrapolated to no smearing, with no zero-point, thermal or entropy terms and no spin–orbit coupling. They hold for this slab and coverage, and the slab's size wasn't varied for this case.", "These are calculated steps on ideal slabs, and no forecast of whether or where a film grows, even where the methods agree. A rule that we built on such steps called 22 of 50 published cases of selective deposition rightly (44%), where always saying “no selectivity” gets 25."], "on_the_full_layer": {"the_layer_alone": {"room_above_the_roomiest_site_Å": 2.8, "work_function_eV": 3.11, "dipole_e_Å": 1.47}, "binding": {"doubts": ["Some of these results are doubtful; see the notes after them."], "value": {"quantity": "adsorption energy of the whole precursor, which is negative where it binds", "eV": {"r²SCAN+rVV10": -2.67, "optB88-vdW": -2.47, "rev-vdW-DF2": -2.23}, "agreement": "The slab's 3 methods with dispersion agree on the sign, and span 0.44 eV, or 16% of r²SCAN+rVV10's value."}, "held_by": "the charge that it has traded with the surface, with hydrogen bonding of its Cl to an inhibitor's H", "shortest_distances_Å": {"its Cl to an inhibitor's H": 2.27}, "height_of_its_Mo_above_the_undisturbed_layer's_highest_heavy_atom_Å": 3.4, "bader_charge_of_the_bound_molecule_e": -0.87, "notes_on_the_results": {"doubts": ["The bound precursor is partly or wholly an ion, with no bond to the face or the layer. Such ions repel, so this binding holds only for about one to a cell, and doesn't show that they would fill the sites. No hybrid checked that transfer of charge, which semilocal functionals tend to overstate."]}}, "reactions": [{"sort": "scission of its Mo–Cl bond", "equation": "MoOCl₄ → MoOCl₃* + Cl*"}, {"sort": "scission of its Mo–O bond", "equation": "MoOCl₄ → MoCl₄* + O*"}, {"sort": "an attack at the N that anchors the inhibitor, with a ligand going to the face's Mo", "equation": "[C₆H₆N]* + MoOCl₄ → Cl* + [C₆H₆N]MoOCl₃*", "outcome": "No barrier to the change of bonds was calculated, since in the learned potential this path's top lay over 0.4 eV under the gas, and the precursor didn't stay whole at its start.", "values": [{"quantity": "reaction energy with all the products on the surface, from the layer and the gas apart", "eV": {"r²SCAN+rVV10": -1.56, "optB88-vdW": -1.7, "rev-vdW-DF2": -1.18}, "agreement": "The slab's 3 methods with dispersion agree on the sign, and span 0.52 eV, or 33% of r²SCAN+rVV10's value."}], "states": [{"state": "the products on the surface", "energy_eV": -1.56, "lengths_Å": {"Mo141–N89": 2.2, "Mo141–Cl143": 3.74, "Cl143–Mo68": 2.5, "N89–Mo68": 2.48}, "height_of_its_Mo_above_the_undisturbed_layer's_highest_heavy_atom_Å": 2.1, "bonded_neighbours_Å": {"Mo68": "N89 2.48, Cl143 2.50, 10 Mo at 2.66 to 3.25", "N89": "H96 1.03, C90 1.43, Mo141 2.20, Mo68 2.48", "Mo141": "O142 1.66, N89 2.20, Cl146 2.30, Cl144 2.39, Cl145 2.39", "Cl143": "Mo88 2.48, Mo68 2.50, Mo86 2.59"}, "bader_charges_e": {"Mo68": 0.34, "N89": -1.21, "Mo141": 2.17, "Cl143": -0.64}, "moments_muB": {"cell": 0.92, "Mo68": 0.01, "N89": 0.01, "Mo141": 0.77, "Cl143": 0.0}, "work_function_eV": 4.48, "dipole_e_Å": 0.3}]}], "note_on_the_rates": "They have each molecule wait as the bound ion, whose coverage isn't known. For the gas meeting an empty site, which is an upper limit, the fastest has a log10 rate of 4.2 per site per second at 250 °C in r²SCAN+rVV10.", "rates": {"celsius": [250, 400, 550], "gas_pressure_Pa": 10, "log10_collisions_with_a_site_per_second": [4.2, 4.1, 4.1], "the_whole_molecule": {"vibrations": "estimated", "entropy_of_adsorption_J_per_mol_K_at_400_C_and_1_bar": -166, "desorption": {"log10_prefactor_per_second_at_400_C": 16.6, "arrhenius_activation_energy_eV_at_400_C": {"r²SCAN+rVV10": 2.52, "rev-vdW-DF2": 2.08, "optB88-vdW": 2.33}, "log10_rate_constant_per_second": {"r²SCAN+rVV10": [-7.7, -2.3, 1.1], "rev-vdW-DF2": [-3.5, 1.0, 3.8], "optB88-vdW": [-5.9, -0.8, 2.3], "spread": [4.2, 3.3, 2.7]}}, "log10_share_of_sites_taken_if_it_did_not_react": {"r²SCAN+rVV10": [0.0, 0.0, 0.0], "rev-vdW-DF2": [0.0, 0.0, -0.2], "optB88-vdW": [0.0, 0.0, 0.0], "spread": [0.0, 0.0, 0.2]}}, "reactions": [{"equation": "MoOCl₄ → MoOCl₃* + Cl*"}, {"equation": "MoOCl₄ → MoCl₄* + O*"}, {"equation": "[C₆H₆N]* + MoOCl₄ → Cl* + [C₆H₆N]MoOCl₃*, where the inhibitor's group is in square brackets", "note": "No barrier was found on the path to its product. By r²SCAN+rVV10 at 250 °C its product mostly falls back, so its rate rests on the assumed further step, and would be higher if that is quicker.", "vibrations": "estimated", "log10_rate_per_site_per_second_if_it_were_the_only_reaction": {"r²SCAN+rVV10": [-11.5, -9.1, -7.6], "rev-vdW-DF2": [-10.9, -8.7, -7.5], "optB88-vdW": [-8.3, -6.6, -5.6], "spread": [3.2, 2.5, 2.0]}}]}}, "on_the_layer_with_one_molecule_missing": {"the_layer_alone": {"room_above_the_roomiest_site_Å": 3.7, "work_function_eV": 3.27, "dipole_e_Å": 1.34}, "binding": {"value": {"quantity": "adsorption energy of the whole precursor, which is negative where it binds", "eV": {"r²SCAN+rVV10": -6.16, "optB88-vdW": -5.56, "rev-vdW-DF2": -5.55}, "agreement": "The slab's 3 methods with dispersion agree on the sign, and span 0.61 eV, or 10% of r²SCAN+rVV10's value."}, "held_by": "bonding of its Mo to the face's Mo, bonding of its O to the face's Mo, bonding of its Cl to the face's Mo and hydrogen bonding of its Cl to an inhibitor's H", "shortest_distances_Å": {"its O to the face's Mo": 2.06, "its Mo to the face's Mo": 2.64}, "height_of_its_Mo_above_the_undisturbed_layer's_highest_heavy_atom_Å": -0.1, "bader_charge_of_the_bound_molecule_e": -2.32}, "reactions": [{"sort": "scission of its Mo–Cl bond", "equation": "MoOCl₄ → MoOCl₃* + Cl*", "outcome": "DFT converged a saddle, which in the learned potential leads from the whole precursor to the products. On the way in between the inhibitors, the potential found no hump that lay above both its own top of the reaction and a level 1.1 eV under the gas.", "values": [{"quantity": "energy of the saddle, from the layer and the gas apart", "eV": {"r²SCAN+rVV10": -5.98, "optB88-vdW": -5.34, "rev-vdW-DF2": -5.33}, "agreement": "The slab's 3 methods with dispersion agree on the sign, and span 0.65 eV, or 11% of r²SCAN+rVV10's value."}, {"quantity": "barrier, from the bound precursor to the saddle", "eV": {"r²SCAN+rVV10": 0.18, "optB88-vdW": 0.22, "rev-vdW-DF2": 0.22}, "agreement": "The slab's 3 methods with dispersion span 0.04 eV, or 22% of r²SCAN+rVV10's value."}, {"quantity": "reaction energy with all the products on the surface, from the layer and the gas apart", "eV": {"r²SCAN+rVV10": -6.47, "optB88-vdW": -5.83, "rev-vdW-DF2": -5.81}, "agreement": "The slab's 3 methods with dispersion agree on the sign, and span 0.66 eV, or 10% of r²SCAN+rVV10's value."}], "notes": ["In optB88-vdW the atoms' moments differ much from r²SCAN+rVV10's in the products on the surface.", "In rev-vdW-DF2 the atoms' moments differ much from r²SCAN+rVV10's in the products on the surface."], "states": [{"state": "the reaction's top", "energy_eV": -5.98, "lengths_Å": {"Mo128–Cl131": 2.88, "Mo128–Mo82": 2.7, "Cl131–Mo81": 2.77}, "height_of_its_Mo_above_the_undisturbed_layer's_highest_heavy_atom_Å": -0.2, "bonded_neighbours_Å": {"Mo81": "10 Mo at 2.60 to 3.12, Cl131 2.77", "Mo82": "Cl130 2.53, 11 Mo at 2.66 to 3.14", "Mo128": "O129 2.05, Cl133 2.36, Cl130 2.47, Cl132 2.49, Cl131 2.88, Mo78 2.64, Mo82 2.70, Mo83 2.87, Mo77 3.37", "Cl131": "Mo77 2.56, Mo81 2.77, Mo128 2.88"}, "bader_charges_e": {"Mo81": 0.12, "Mo82": 0.22, "Mo128": 1.2, "Cl131": -0.67}, "moments_muB": {"cell": 0.52, "Mo81": -0.01, "Mo82": -0.04, "Mo128": 0.54, "Cl131": 0.02}, "work_function_eV": 4.34, "dipole_e_Å": 0.42}, {"state": "the products on the surface", "energy_eV": -6.47, "lengths_Å": {"Mo128–Cl131": 3.73, "Mo128–Mo82": 2.7, "Cl131–Mo81": 2.53}, "height_of_its_Mo_above_the_undisturbed_layer's_highest_heavy_atom_Å": -0.1, "bonded_neighbours_Å": {"Mo81": "Cl131 2.53, 10 Mo at 2.62 to 3.10", "Mo82": "Cl130 2.51, 11 Mo at 2.65 to 3.19", "Mo128": "O129 1.99, Cl133 2.36, Cl132 2.46, Cl130 2.52, Mo78 2.62, Mo82 2.70, Mo83 2.91, Mo77 3.27", "Cl131": "Mo76 2.46, Mo81 2.53, Mo77 2.55"}, "bader_charges_e": {"Mo81": 0.2, "Mo82": 0.22, "Mo128": 1.19, "Cl131": -0.64}, "moments_muB": {"cell": 1.21, "Mo81": 0.0, "Mo82": -0.1, "Mo128": 0.94, "Cl131": 0.0}, "work_function_eV": 4.43, "dipole_e_Å": 0.34}]}, {"sort": "the reaction of a pose as DFT relaxed it", "equation": "MoOCl₄ → its products* (Mo–O parted)", "outcome": "A pose that the learned potential had reached from the gas, with springs keeping the precursor whole, reacted as DFT relaxed it. No barrier before that pose was searched for.", "values": [{"quantity": "reaction energy with all the products on the surface, from the layer and the gas apart", "eV": {"r²SCAN+rVV10": -6.78, "optB88-vdW": -5.97, "rev-vdW-DF2": -5.94}, "agreement": "The slab's 3 methods with dispersion agree on the sign, and span 0.84 eV, or 12% of r²SCAN+rVV10's value."}], "states": [{"state": "the products on the surface", "energy_eV": -6.78, "height_of_its_Mo_above_the_undisturbed_layer's_highest_heavy_atom_Å": 0.0, "bonded_neighbours_Å": {"Mo128": "Cl133 2.36, Cl130 2.41, Cl132 2.42, Cl131 2.48, Mo82 2.40, Mo83 3.27, Mo77 3.32, Mo78 3.43"}, "bader_charges_e": {"Mo128": 1.11}, "moments_muB": {"cell": 0.99, "Mo128": 1.01}, "work_function_eV": 4.07, "dipole_e_Å": 0.65}], "positions_Å": {"the products on the surface": "Mo76 -0.69 13.04 12.65; Mo77 -1.12 10.27 12.83; Mo78 -1.52 7.60 12.63; Mo81 -3.42 12.39 12.62; Mo83 -4.19 6.86 12.79; Mo87 -6.42 9.14 12.73; Mo128 -3.48 9.23 14.92; O129 -1.90 11.99 13.81; Cl130 -2.63 6.98 14.89; Cl131 -5.88 8.74 15.24; Cl132 -1.17 9.85 15.35; Cl133 -3.90 10.82 16.61"}}], "not_searched": ["No further reaction was searched, since in the learned potential the precursor reacts freely with the face itself."], "note_on_the_rates": "The bound precursor hardly leaves at these temperatures, so its metal is taken up however slowly it then reacts.", "rates": {"celsius": [250, 400, 550], "gas_pressure_Pa": 10, "log10_collisions_with_a_site_per_second": [4.2, 4.1, 4.1], "the_whole_molecule": {"vibrations": "estimated", "entropy_of_adsorption_J_per_mol_K_at_400_C_and_1_bar": -185, "desorption": {"log10_prefactor_per_second_at_400_C": 17.6, "arrhenius_activation_energy_eV_at_400_C": {"r²SCAN+rVV10": 6.03, "rev-vdW-DF2": 5.42, "optB88-vdW": 5.43}, "log10_rate_constant_per_second": {"r²SCAN+rVV10": [-40.6, -27.6, -19.4], "rev-vdW-DF2": [-34.7, -23.0, -15.6], "optB88-vdW": [-34.8, -23.1, -15.7], "spread": [5.9, 4.6, 3.8]}}, "log10_share_of_sites_taken_if_it_did_not_react": {"r²SCAN+rVV10": [0.0, 0.0, 0.0], "rev-vdW-DF2": [0.0, 0.0, 0.0], "optB88-vdW": [0.0, 0.0, 0.0], "spread": [0.0, 0.0, 0.0]}}, "reactions": [{"equation": "MoOCl₄ → MoOCl₃* + Cl*", "note": "By r²SCAN+rVV10 at 250 °C its product mostly falls back, so its rate rests on the assumed further step, and would be higher if that is quicker, as when its parts move apart on the metal or one of them desorbs.", "vibrations": "from the clean face and estimated", "over_its_transition_state_from_the_bound_molecule": {"log10_prefactor_per_second_at_400_C": 13.2, "log10_rate_constant_per_second": {"r²SCAN+rVV10": [10.9, 11.4, 11.8], "rev-vdW-DF2": [10.6, 11.1, 11.5], "optB88-vdW": [10.6, 11.2, 11.5], "spread": [0.3, 0.3, 0.3]}}, "log10_rate_per_site_per_second_if_it_were_the_only_reaction": {"r²SCAN+rVV10": [2.9, 2.3, 1.9], "rev-vdW-DF2": [2.5, 2.0, 1.6], "optB88-vdW": [2.6, 2.1, 1.7], "spread": [0.4, 0.3, 0.3]}}, {"equation": "MoOCl₄ → its products* (Mo–O parted)", "note": "No barrier was found on the path to its product, so its rate is an upper limit.", "vibrations": "estimated", "log10_chance_that_a_colliding_molecule_reacts_before_it_leaves": {"r²SCAN+rVV10": [0.0, 0.0, 0.0], "rev-vdW-DF2": [0.0, 0.0, 0.0], "optB88-vdW": [0.0, 0.0, 0.0], "spread": [0.0, 0.0, 0.0]}, "log10_rate_per_site_per_second_if_it_were_the_only_reaction": {"r²SCAN+rVV10": [4.2, 4.1, 4.1], "rev-vdW-DF2": [4.2, 4.1, 4.1], "optB88-vdW": [4.2, 4.1, 4.1], "spread": [0.0, 0.0, 0.0]}}]}}, "run_times": ["annealing of the layer with the learned potential PET-MAD and D3(BJ), 2 runs (127 to 140 atoms): 355 to 423 s each on 16 vCPUs (AMD EPYC).", "search for the precursor's poses on the layer with the learned potential PET-MAD and D3(BJ), 2 runs (133 to 146 atoms): 533 to 723 s each on 16 vCPUs (Intel Xeon).", "search for the precursor's reaction in the layer with the learned potential PET-MAD and D3(BJ), 4 runs (133 to 146 atoms): 2,069 to 2,442 s each on 16 vCPUs (Intel Xeon).", "r²SCAN+rVV10 relaxation of a molecule in the DFT code, with the learned potential PET-MAD choosing the steps (6 atoms): 19 s on 8 vCPUs (AMD EPYC).", "r²SCAN+rVV10 single point of a molecule in the DFT code, with a search for lower electronic states (6 atoms): 23 s on 8 vCPUs (AMD EPYC).", "r²SCAN+rVV10 relaxation, with the learned potential PET-MAD choosing the steps, 13 runs (127 to 146 atoms): 128 to 2,189 s each on 16 vCPUs (AMD EPYC, Intel Xeon).", "anneals by molecular dynamics, and relaxations with a learned potential, and not DFT, 6 runs (133 to 146 atoms): 62 to 130 s each on one shared H100.", "r²SCAN+rVV10 single point, with a search for lower electronic states, 13 runs (127 to 146 atoms): 803 to 5,208 s each on 16 vCPUs (AMD EPYC, Intel Xeon).", "r²SCAN+rVV10 relaxation, with the learned potential PET-MAD choosing the steps, 6 runs (133 to 146 atoms): 437 to 2,786 s each on 32 vCPUs (AMD EPYC, Intel Xeon).", "r²SCAN+rVV10 single point, with a search for lower electronic states, 9 runs (133 to 146 atoms): 375 to 1,221 s each on 32 vCPUs (AMD EPYC, Intel Xeon).", "r²SCAN+rVV10 search for a saddle in the DFT code, with the learned potential PET-MAD choosing the steps, 5 runs (133 to 146 atoms): 299 to 1,621 s each on 16 vCPUs (AMD EPYC, Intel Xeon).", "r²SCAN+rVV10 search for a saddle in the DFT code, with the learned potential PET-MAD choosing the steps, 2 runs (146 atoms): 1,827 to 5,151 s each on 32 vCPUs (Intel Xeon).", "r²SCAN+rVV10 held relaxation, with the learned potential PET-MAD choosing the steps (146 atoms): 306 s on 16 vCPUs (AMD EPYC).", "r²SCAN+rVV10 held relaxation, with the learned potential PET-MAD choosing the steps (146 atoms): 1,351 s on 32 vCPUs (Intel Xeon).", "rev-vdW-DF2 single point, with a search for lower electronic states, 3 runs (127 to 140 atoms): 515 to 1,620 s each on 16 vCPUs (AMD EPYC, Intel Xeon).", "optB88-vdW single point, with a search for lower electronic states, 3 runs (127 to 140 atoms): 411 to 869 s each on 16 vCPUs (AMD EPYC).", "rev-vdW-DF2 single point of a molecule in the DFT code, with a search for lower electronic states (6 atoms): 56 s on 8 vCPUs (Intel Xeon).", "optB88-vdW single point of a molecule in the DFT code, with a search for lower electronic states (6 atoms): 19 s on 8 vCPUs (AMD EPYC).", "rev-vdW-DF2 single point, with a search for lower electronic states, 10 runs (133 to 146 atoms): 244 to 1,197 s each on 32 vCPUs (AMD EPYC, Intel Xeon).", "optB88-vdW single point, with a search for lower electronic states, 10 runs (133 to 146 atoms): 222 to 1,141 s each on 32 vCPUs (AMD EPYC, Intel Xeon)."]}